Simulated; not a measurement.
{"formula": "CuWO4", "space_group": "P-1", "property": "orbital make-up of the electronic states", "method": {"name": "r²SCAN, with Löwdin's projections of the states", "program": "our DFT code", "known_error": "In our tests on 61 crystals, our DFT code and VASP agreed within 0.05 eV on a centre and 1 point on a share nine times in ten, but another choice of orbitals often changes a share by 10 to 60% of itself, and typically moves a centre by 0.1 eV, or by 0.3 for an early metal's d and 0.7 for a metal's p."}, "notes": ["Our DFT code projects the states on free atoms' orbitals, made orthogonal by Löwdin's method, and our own script averages over energy, so counts and shares are approximate.", "A shell's centre is the mean energy of the middle 80% of its filled states, over all its element's atoms, and its marks are the means around their 10% and 90% points. Its count includes its share of the bonds, so a formally empty shell has one too.", "What a shell has below the lowest energy that is counted, as in the 2s bands of N, O and F, is left out, so its count can be short.", "Energies are from the valence-band top, and states are counted down to −12 eV. A shell may have gaps between its marks, so its centre is a mean and needn't be a level. Weight in a distant band can pull a mark far out, and the centre too.", "The shares of the highest filled and the lowest empty state are means over any states that are degenerate with them. Those within 0.3 eV can differ, since a flatter band nearby can outweigh that state.", "The rest of the states lies in shells that aren't named, such as most elements' outer s, or in no orbital, as between the atoms. Most metals' empty p shells aren't projected on, so their neighbours' counts and shares take in part of that weight.", "These states are calculated without spin–orbit coupling, which would split W 5d.", "The remaining notes are on the crystal's structure and ground state.", "r²SCAN can choose the wrong magnetic order, or give one to a crystal that really has none."], "caution": "The crystal's structure or ground state is in some doubt; see the notes after the results.", "values": {"filled_shells": {"Cu 3d": {"electrons_per_atom": 9.2, "centre_eV": -2.0, "lower_mark_eV": -4.7, "upper_mark_eV": -0.5}, "W 5d": {"electrons_per_atom": 3.1, "centre_eV": -4.91, "lower_mark_eV": -6.6, "upper_mark_eV": -2.1}, "O 2p": {"electrons_per_atom": 4.9, "centre_eV": -3.48, "lower_mark_eV": -6.2, "upper_mark_eV": -1.0}}, "shares_within_0.3_eV_of_the_valence_band_top_percent": {"Cu 3d": 59, "O 2p": 35, "W 5d": 2, "the rest": 4}, "shares_within_0.3_eV_of_the_conduction_band_bottom_percent": {"Cu 3d": 60, "O 2p": 26, "W 5d": 9, "the rest": 6}, "shares_of_the_highest_filled_state_percent": {"Cu 3d": 58, "O 2p": 37, "W 5d": 1, "the rest": 4}, "shares_of_the_lowest_empty_state_percent": {"Cu 3d": 54, "O 2p": 27, "W 5d": 16, "the rest": 4}}, "structure": {"cell": {"a": 4.721, "b": 4.873, "c": 5.872, "alpha": 87.89, "beta": 82.12, "gamma": 87.03}, "sites": [["Cu", "2i", 0.0066, 0.2471, 0.3448], ["W", "2i", 0.4779, 0.2551, 0.8278], ["O", "2i", 0.2348, 0.9038, 0.3806], ["O", "2i", 0.249, 0.4298, 0.6492], ["O", "2i", 0.2836, 0.9482, 0.9104], ["O", "2i", 0.2852, 0.4295, 0.1202]], "relaxed_in": "r²SCAN", "starting_structure": "a measured one from the Crystallography Open Database"}, "ground_state": {"method": "r²SCAN", "program": "our DFT code", "energy_above_hull_meV_per_atom": 4, "magnetic_order": "antiferromagnetic"}, "notes_on_the_results": {"notes": ["The remaining notes are on the crystal's structure and ground state.", "Without a U, the gap in r²SCAN of a compound with moments on an open d shell can be several times too narrow."]}, "run_times": {"this_property": ["Our DFT code, r²SCAN single point with density of states (24 atoms, 75 k-points, 720-point k-mesh for the density of states, spin-polarised): 86 s on 16 vCPUs (AMD EPYC)."]}}